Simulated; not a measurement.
{"formula": "C2H12F6N2O6P2U2", "space_group": "P-1", "property": "surface energy and band edges", "of": {"face": "(-1 1 1)", "termination": "H, with HF at 0.20 Å beneath it as cut"}, "method": {"name": "r²SCAN+rVV10 on a slab", "program": "dft", "known_error": "Magnets with a gap are untested, and on ten faces of other crystals ionisation energies were on average 0.8 eV too low in r²SCAN and 0.4 eV off in HSE06, and up to 1.7 and 1.1 too low."}, "notes": ["The slab was started in the crystal's magnetic order, and no other was tried at the face.", "Its f electrons can settle in other orbitals than the crystal's, which isn't checked directly. In our tests that moved a metal's surface energy by about 0.1 J/m², and made an oxide's far too high.", "Layers, chains or molecules can stay where the learned potential left them, with forces under the limit, so the outer atoms' moves are unsure.", "The moments are sizes, for each element's outermost atoms, however deep those lie. Each is within a sphere whose radius is about 0.4 of its atom's shortest bond, so a change in that bond at the face changes the value by that alone.", "The cut parts a slightly buckled plane of atoms, and a face that ends in the whole plane can have very different values.", "The slab's atoms weren't shaken in DFT, so any distortion that orders the orbitals at the face may have been missed. In our tests with a U on six faces whose ions have a choice of orbitals, shaking lowered two surface energies, by 12 and 23%.", "The slab is bare and stoichiometric. A learned potential (PET-OMat) chose its cut and starting positions, from which r²SCAN+rVV10 relaxed it, with its middle held. A reconstruction may have been missed.", "The remaining notes are on the crystal's structure and ground state.", "A partly filled 5f shell has several states in r²SCAN, and a calculation can end in one that is up to 0.1 eV per atom above the lowest, with another gap and another ranking of the magnetic orders.", "The ground state's moments on uranium are the spins alone, without the orbital moments that spin–orbit coupling brings. The real moments on uranium, and their order, may be quite different, or they may vanish.", "r²SCAN puts the filled 5f levels of uranium too high and the empty ones too low, so the real gap may be much wider than r²SCAN's.", "With spin–orbit coupling a gap in r²SCAN+rVV10 is usually too narrow, so it needn't be nearer the real one than the gap without.", "r²SCAN+rVV10 can choose the wrong magnetic order, or give one to a crystal that really has none."], "caution": "Some of these results are doubtful; see the notes after them.", "values": {"surface_energy_J_per_m2": 0.47, "ionisation_energy_eV": 4.78, "electron_affinity_eV": 3.8, "gap_at_face_eV": 0.98, "tensile_surface_stress_averaged_over_directions_N_per_m": 0.4, "outer_atoms_move_out_from_slab_middle_A": {"H": 0.01}, "moment_within_spheres_of_topmost_atoms_μB": {"U": 1.61}, "their_moment_within_spheres_in_the_crystal_μB": {"U": 1.65}}, "structure": {"cell": {"a": 6.305, "b": 7.205, "c": 7.768, "alpha": 90.41, "beta": 106.42, "gamma": 110.98}, "sites": [["N", "2i", 0.0955, 0.4336, 0.3087], ["H", "2i", -0.05, 0.2752, 0.4973], ["H", "2i", 0.0135, 0.3168, 0.2067], ["H", "2i", 0.1192, 0.5663, 0.2529], ["H", "2i", 0.2323, 0.6141, 0.6502], ["H", "2i", 0.2639, 0.4394, 0.3755], ["H", "2i", 0.3766, 0.1069, 0.4382], ["U", "2i", 0.4126, 0.2249, 0.8939], ["C", "2i", 0.0522, 0.5921, 0.5683], ["P", "2i", 0.2315, 0.0023, 0.2676], ["O", "2i", 0.0232, 0.0787, 0.7214], ["O", "2i", 0.2634, 0.156, 0.1329], ["O", "2i", 0.3115, 0.8321, 0.2356], ["F", "2i", 0.2805, 0.4904, 0.9556], ["F", "2i", 0.3128, 0.879, 0.8835], ["F", "2i", 0.4185, 0.3893, 0.6597]], "relaxed_in": "r²SCAN+rVV10", "starting_structure": "a measured one from the Crystallography Open Database", "slab": {"atoms": 160, "thickness_A": 24.2, "surface_cell": {"a": 7.69, "b": 8.51, "gamma": 81.9}}}, "ground_state": {"method": "r²SCAN+rVV10", "program": "dft", "energy_above_hull_meV_per_atom": 40, "magnetic_order": "ferromagnetic", "kind_of_order_is_decided_in_this_method": false}, "notes_on_the_results": {"notes": ["Relaxing moves F atoms by up to 1.2 Å, so the values are of a face that has rearranged, and may no longer end as it was cut.", "A calculation of the band edges in HSE06 failed.", "The cut breaks 3.1 U–F (2.34 Å) and 3.1 U–O (2.39 Å) bonds per nm², besides 3.1 H–F (2.04 Å) contacts, for the two new faces together.", "The values leave out spin–orbit coupling, which takes the crystal's gap from 0.98 to 0.86 eV, and can move both band edges.", "The remaining notes are on the crystal's structure and ground state.", "The magnetic order is undecided, since the lowest states are too close to rank with confidence.", "The gap depends on the order: in r²SCAN+rVV10 and on the same k-points, another state, with opposed spins and no net moment, has a gap that is 0.05 eV wider."]}, "run_times": {"this_property": ["The learned potential PET-OMat, first guess at the structure, which DFT may not use (32 atoms): 14 s on 4 vCPUs (AMD EPYC).", "The learned potential PET-OMat, screening and relaxations of candidate slabs, 4 runs: from 3.8 min (at most 96 atoms, 1 face) to 17 min (at most 96 atoms, 13 faces) on 16 vCPUs, summing to 33 min.", "r²SCAN+rVV10 relaxation in a fixed cell, 5 runs (spin-polarised, cell with vacuum): from 4.2 min (96 atoms, 9 k-points, 9 steps) to 15 min (160 atoms, 9 k-points, 8 steps) on 16 vCPUs (Intel Xeon), summing to 39 min.", "r²SCAN+rVV10 single point, 10 runs (spin-polarised): from 31 s (32 atoms, 108 k-points) to 6.6 min (160 atoms, 16 k-points, cell with vacuum) on 16 vCPUs (Intel Xeon), summing to 27 min.", "r²SCAN+rVV10 single point with band energies, 4 runs (spin-polarised): from 13 s (32 atoms, 24 k-points, bands at 1 k-point) to 7.5 min (160 atoms, 16 k-points, bands at 20 k-points, cell with vacuum) on 16 vCPUs (Intel Xeon), summing to 15 min.", "HSE06 single point, 2 runs (32 atoms, 24 k-points, spin-polarised): 7.3 to 7.4 min each on 16 vCPUs (Intel Xeon).", "PBEsol+U single point, 2 runs (32 atoms, 12 k-points, spin-polarised): 14 to 79 s each on 4 vCPUs (AMD EPYC).", "PBEsol+U search for the lowest filling of the orbitals (32 atoms, 12 k-points, spin-polarised, light settings): 83 s on 4 vCPUs (AMD EPYC).", "HSE06 single point, unfinished, 2 runs (96 atoms, 6 k-points, spin-polarised, cell with vacuum): 7.7 to 8.0 h each on 16 vCPUs (Intel Xeon).", "HSE06 single point, with its SCF unconverged (96 atoms, 6 k-points, spin-polarised, cell with vacuum): 18 min on 16 vCPUs (Intel Xeon).", "Together these used 291 vCPU-hours.", "These runs were for 3 cuts of its faces together."]}}